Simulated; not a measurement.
{"formula": "Ba(PF6)F", "space_group": "P-1", "property": "point defect", "of": {"defect": "interstitial H"}, "method": {"name": "HSE06 supercell at one k-point, with the atoms held where r²SCAN left them after a search in PBEsol, and corrected for its size", "program": "VASP 6.6.1, with our DFT code for the band gap and the permittivities, and pydefect 0.10.1 for the correction"}, "notes": ["Charges from +1 to −1 were calculated, in a supercell of 90 atoms whose images lie 10.7 Å apart. There, at one mean-value k-point, away from Γ, VASP relaxed eleven defect structures with PBEsol, and then, with r²SCAN, the best at each charge that the defect held. A relaxation stops, often at its first step in the second functional, once it is predicted to gain under 4 meV more in the first or 8 meV in the second, and that gain is counted. One that runs out of steps may have up to 50 meV left. The size correction (after Kumagai and Oba) uses a static permittivity of 6.5 to 7.9 by axis.", "Only its likeliest places were calculated, so a lower one may have been missed. Only the nearest neighbours are listed, so longer bonds may be left out.", "The remaining notes are on the crystal's structure and ground state.", "The gap of a halide in r²SCAN is typically 25 to 35% too narrow, by our tests."], "caution": "Some of these results are doubtful; see the notes after them.", "values": {"host_band_gap_eV": 8.68, "stable_charges": [1, -1], "transition_levels": [{"charges": "+1/-1", "above_valence_band_eV": 5.66, "below_conduction_band_eV": 3.02}]}, "structure": {"cell": {"a": 4.705, "b": 7.306, "c": 7.516, "alpha": 106.23, "beta": 102.12, "gamma": 90.3}, "sites": [["Ba", "2i", 0.1691, 0.3317, 0.2772], ["P", "2i", 0.3576, 0.1907, 0.7951], ["F", "2i", 0.1096, 0.0691, 0.8459], ["F", "2i", 0.1492, 0.1808, 0.5941], ["F", "2i", 0.2149, 0.386, 0.8942], ["F", "2i", 0.2837, 0.5905, 0.5946], ["F", "2i", 0.3951, 0.6865, 0.2478], ["F", "2i", 0.4367, 0.7954, 0.9973], ["F", "2i", 0.5048, 0.0045, 0.2964]], "relaxed_in": "r²SCAN", "starting_structure": "a guess, made by putting other elements into another crystal's structure, and relaxing or resizing it with learned potentials"}, "ground_state": {"method": "r²SCAN", "program": "our DFT code", "energy_above_hull_meV_per_atom": 0, "magnetic_order": "none"}, "notes_on_the_results": {"notes": ["VASP then ran HSE06 on four of the defect's structures and on the perfect cell, with the atoms held. Those are the states that were stable in r²SCAN or might become so, and the hybrid hasn't tested any other charge. The valence-band top is the perfect cell's highest level, moved by r²SCAN's step from its k-point to the true top, and the gap of 8.7 eV is HSE06's by our DFT code.", "As the Fermi level rises through the gap, the defect's charge goes from +1 to −1. (+1/−1) lies 5.66 eV above the valence-band top and 3.02 eV below the conduction-band bottom. It takes more than one electron at once (negative U), and there the charge 0 lies 0.52 eV higher.", "Counting from the valence-band top, the study from r²SCAN's energies, in the same gap, has (+1/−1) at 5.55 eV.", "At a charge of +1, it has 1 F at 0.99 Å. At a charge of −1, it has 1 F at 1.02 Å, and 2 F atoms have moved 0.8 to 1.1 Å off their sites.", "In r²SCAN the lowest state at a charge of −1 came from the proton's own structure, and lies 1.04 eV below the best from the other starting structures. From +1 to that state the H stays bonded to F, and one P–F bond lengthens from 1.68 to 2.71 Å.", "HSE06 often makes so wide a gap too narrow, by a few tenths of an eV or, in the widest, by over 2 eV, so levels may lie further from one edge or both than is given, and one just inside the true gap may be missed."], "on_the_method": {"known_error": "This sort of defect wasn't checked systematically, but donors' levels deeper than 0.1 eV were 0.3 eV from measured ones on average, and anion vacancies' 0.5 eV."}}, "run_times": {"this_property": ["Our DFT code, r²SCAN single point (18 atoms, 45 k-points): 16 s on 4 vCPUs (Intel Xeon).", "Our DFT code, HSE06 single point (18 atoms, 24 k-points): 69 s on 16 vCPUs (Intel Xeon).", "Our DFT code, r²SCAN single point with band energies (18 atoms, 96 k-points, bands at 4 k-points): 17 s on 16 vCPUs (Intel Xeon).", "Our DFT code, r²SCAN DFPT Γ-point phonons, permittivity and Born charges with their ground state (18 atoms, 45 k-points, further k-points of its own for the field's response): 32 s on 16 vCPUs (AMD EPYC).", "pydefect, finite-size charge corrections, 15 runs: 2 to 4 s each on 4 vCPUs, summing to 36 s.", "Its runs, timed or not, include those on the perfect crystal, and the semilocal search for the defect's structures."]}}